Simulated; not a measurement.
{"formula": "RbMgCrCl6", "space_group": "P312", "property": "Bader charges", "method": {"name": "r²SCAN+U+rVV10 (U = 1 eV on Cr), with Bader's analysis of the density", "program": "our DFT code", "known_error": "In our tests on over 100 crystals, our DFT code's and VASP's mean charges of an element differed by 0.01 e in the median, and by about 0.3 e at most, in perchlorates, where our DFT code's match a calculation with all the electrons."}, "notes": ["A Bader charge is not an oxidation state: in a salt it's usually smaller, and in an alloy it also counts how the atoms share the space.", "Our own script averages the atoms' charges, and gives any maximum of the density on a bond between two like atoms of a non-metal or metalloid to those atoms.", "The remaining notes are on the crystal's structure and ground state.", "In our tests on five chlorides and bromides, the gap in r²SCAN with a U was up to 1.5 eV too narrow.", "r²SCAN+U+rVV10 can choose the wrong magnetic order, or give one to a crystal that really has none."], "caution": "The crystal's structure or ground state is in some doubt; see the notes after the results.", "values": {"mean_charges_e": {"Rb": 0.89, "Mg": 1.74, "Cr": 1.68, "Cl": -0.72}, "mean_basin_volumes_Å3": {"Rb": 28.3, "Mg": 5.4, "Cr": 9.1, "Cl": 30.8}}, "structure": {"cell": {"a": 6.274, "c": 7.293}, "sites": [["Rb", "1a", 0, 0, 0], ["Mg", "1d", "1/3", "2/3", 0.5], ["Cr", "1f", "2/3", "1/3", 0.5], ["Cl", "6l", 0.3726, 0.0152, 0.3123]], "relaxed_in": "r²SCAN+U+rVV10 (U = 1 eV on Cr)", "starting_structure": "a calculated one from the Alexandria database"}, "ground_state": {"method": "r²SCAN+U+rVV10", "program": "our DFT code", "energy_above_hull_meV_per_atom": 27, "magnetic_order": "ferromagnetic", "kind_of_order_is_decided_in_this_method": false}, "notes_on_the_results": {"notes": ["The basins leave out 8% of the cell, where the density is under 0.001 electrons per bohr³.", "The remaining notes are on the crystal's structure and ground state.", "The magnetic order is undecided, since the lowest states are too close to rank with confidence."]}, "run_times": {"this_property": ["Our DFT code, r²SCAN+U+rVV10 single point with Bader charges (9 atoms, 192 k-points, spin-polarised): 87 s on 4 vCPUs (Intel Xeon)."]}}